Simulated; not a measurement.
{"formula": "KTlGe2O6", "space_group": "C2/c", "property": "relaxed structure and formation energy", "method": {"name": "r²SCAN", "program": "our DFT code", "known_error": "On oxides and halides in our tests, it missed measured formation enthalpies by 0.07 eV per atom and volumes by 1% on average. Its competing phases and elements may have used any of our builds. Put on one zero, their energies agreed within 0.13 meV per atom in nine of ten, but about one magnetic run in fifty ended in another state."}, "notes": ["A learned potential took the relaxation's first steps, and DFT finished it. No distortion of lower symmetry was looked for, except any that an order of spins or orbitals brings, so the crystal may be unstable against one.", "The values with spin–orbit coupling rest on a further run, with no atom moved. All the others leave it out. In our tests on six compounds, our DFT code and VASP differed by 0.01 eV per atom on average in the coupling's effect on the formation energy.", "The hull is built from a list of measured and predicted phases of these elements, in the same method. Most of those were relaxed by a learned potential and then loosely by DFT, which in a few left the potential's cell as it was.", "Without spin–orbit coupling, which lowers free atoms of Tl, Pb, Bi and Po, the cohesive energy is too high.", "A label such as O1 counts that element's sites, in the structure's order.", "The formation energy is relative to bcc K, hcp Tl, diamond Ge and O₂ molecules.", "Our list of phases has no other structure of this formula, so none was compared.", "The gap in r²SCAN is typically 20 to 30% too narrow, by our tests."], "structure": {"cell": {"a": 10.558, "b": 9.685, "c": 5.648, "beta": 104.58}, "sites": [["K", "4e", 0, 0.1867, 0.25], ["Tl", "4e", 0, 0.6106, 0.25], ["Ge", "8f", 0.2159, 0.087, 0.7832], ["O", "8f", 0.113, 0.4257, 0.1415], ["O", "8f", 0.1507, 0.0177, 0.0188], ["O", "8f", 0.1572, 0.2513, 0.7055]], "relaxed_in": "r²SCAN", "before_relaxation": {"source": "a calculated one from the Open Quantum Materials Database", "space_group": "C2/c", "cell": {"a": 10.502, "b": 9.57, "c": 5.635, "beta": 104.51}, "sites": [["K", "4e", 0, 0.1871, 0.25], ["Tl", "4e", 0, 0.6124, 0.25], ["Ge", "8f", 0.2152, 0.0873, 0.7783], ["O", "8f", 0.1122, 0.4245, 0.146], ["O", "8f", 0.146, 0.0221, 0.0159], ["O", "8f", 0.1613, 0.2561, 0.6968]]}}, "values": {"formation_energy_eV_per_atom": -1.621, "energy_above_hull_meV_per_atom": 22, "cohesive_energy_eV_per_atom": 4.39, "band_gap_eV": 1.98, "gap_is_direct": false, "least_direct_gap_eV": 2.14, "density_g_per_cm3": 5.76, "volume_Å3_per_atom": 13.97, "magnetic_order": "none", "formation_energy_with_spin_orbit_eV_per_atom": -1.61, "band_gap_with_spin_orbit_eV": 1.98, "least_direct_gap_with_spin_orbit_eV": 2.14, "dimensions_of_bonding": 3, "is_polar": false, "nearest_neighbours_Å": {"Ge–O": 1.72, "Tl–O": 2.19, "K–O": 2.74}, "neighbours": {"K": "8 O at 2.74 to 2.82 Å", "Tl": "6 O (2 at 2.19, 2 at 2.26 and 2 at 2.32 Å) [TlO₆ octahedron, angles 79 to 105°]", "Ge": "4 O at 1.72 to 1.79 Å [GeO₄ tetrahedron, angles 106 to 114°]", "O1": "1 Ge at 1.75 Å, 2 Tl at 2.26 and 2.32 Å and 1 K at 2.74 Å", "O2": "2 Ge at 1.78 and 1.79 Å (134° apart) and 2 K at 2.75 and 2.82 Å", "O3": "1 Ge at 1.72 Å, 1 Tl at 2.19 Å (Ge–O–Tl 140°) and 1 K at 2.76 Å"}, "shortest_distances_of_other_pairs_Å": {"Ge–Ge": 3.29, "K–Ge": 3.43, "K–Tl": 3.44, "Tl–Ge": 3.47, "Tl–Tl": 3.54}, "lowest_mixture_of_other_formulas": [{"formula": "K2Ge4O9", "space_group": "P-3c1", "share_of_atoms": 0.75, "formation_energy_eV_per_atom": -1.929}, {"formula": "Tl2O3", "space_group": "Ia-3", "share_of_atoms": 0.25, "formation_energy_eV_per_atom": -0.783, "structure_is_from": "the Materials Project"}], "energy_above_that_mixture_meV_per_atom": 22}, "notes_on_the_results": {"notes": ["Through its 6 O, Tl shares edges with 2 Tl, and corners with 6 Ge. Through its 4 O, Ge shares corners with 3 Tl and 2 Ge (Ge–O–Ge 134°). That count leaves out K.", "No moments survive from a start with parallel spins.", "The band gap is indirect, from a point near k = (0, 0.73, 0) to Γ. The least direct gap lies at Γ. Here k is in the reciprocal axes of the conventional cell."]}, "run_times": {"relaxation_and_ground_state": ["The learned potential PET-MAD, first guess at the structure, which DFT may not use (20 atoms): 9 s on 4 vCPUs (AMD EPYC).", "Our DFT code, r²SCAN single point, 2 runs (20 atoms): 12 s (24 k-points) and 25 s (36 k-points, spin-polarised) on 4 vCPUs (Intel Xeon).", "Our DFT code, r²SCAN single point (20 atoms, 144 k-points): 5 s on 16 vCPUs (AMD EPYC).", "Our DFT code, r²SCAN relaxation (20 atoms, 36 k-points, 5 steps): 17 s on 16 vCPUs (Intel Xeon).", "Our DFT code, r²SCAN single point with band energies (20 atoms, 36 k-points, bands at 91 k-points): 5 s on 16 vCPUs (AMD EPYC).", "Our DFT code, r²SCAN single point with band energies, 2 runs (20 atoms, 36 k-points): 21 s (bands at 10 k-points) and 29 s (bands at 15 k-points) on 4 vCPUs (Intel Xeon).", "Our DFT code, r²SCAN+SOC single point with band energies (20 atoms, 24 k-points, bands at 13 k-points): 13 s on 16 vCPUs (Intel Xeon).", "Together these used 17 vCPU-minutes."]}}